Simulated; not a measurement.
{"formula": "Cs2SiB4O9", "space_group": "C2", "property": "relaxed structure and formation energy", "method": {"name": "r²SCAN", "program": "dft", "known_error": "On oxides and halides in our tests, it missed measured formation enthalpies by 0.07 eV per atom and volumes by 1% on average. Its competing phases and elements may have used any of our builds. Put on one zero, their energies agreed within 0.13 meV per atom in nine of ten, but about one magnetic run in fifty ended in another state."}, "notes": ["A learned potential took the relaxation's first steps, and DFT finished it. No distortion of lower symmetry was looked for, except any that an order of spins or orbitals brings, so the crystal may be unstable against one.", "The hull is built from a list of measured and predicted phases of these elements, in the same method. Most of those were relaxed by a learned potential and then loosely by DFT, which in a few left the potential's cell as it was.", "A label such as Cs1 counts that element's sites, in the structure's order.", "The formation energy is relative to bcc Cs, diamond Si, α-rhombohedral B and O₂ molecules.", "Our list of phases has no other structure of this formula, so none was compared.", "The relaxed crystal is itself among the listed phases, one from the Materials Project.", "The gap in r²SCAN is typically 20 to 30% too narrow, by our tests."], "structure": {"cell": {"a": 9.393, "b": 10.05, "c": 6.716, "beta": 134.14}, "sites": [["Cs", "2a", 0, 0, 0], ["Cs", "2b", 0, 0.2778, 0.5], ["Si", "2a", 0, 0.5154, 0], ["B", "4c", 0.0578, 0.6749, 0.3885], ["B", "4c", 0.2242, 0.816, 0.798], ["O", "2b", 0, 0.5938, 0.5], ["O", "4c", 0.1099, 0.7641, 0.835], ["O", "4c", 0.1255, 0.599, 0.2838], ["O", "4c", 0.1574, 0.422, 0.0311], ["O", "4c", 0.2261, 0.7672, 0.611]], "relaxed_in": "r²SCAN", "before_relaxation": {"source": "a calculated one from the Materials Project", "space_group": "C2", "cell": {"a": 9.5, "b": 10.099, "c": 6.764, "beta": 133.65}, "sites": [["Cs", "2a", 0, 0, 0], ["Cs", "2b", 0, 0.261, 0.5], ["Si", "2a", 0, 0.5108, 0], ["B", "4c", 0.0558, 0.6714, 0.3863], ["B", "4c", 0.223, 0.8125, 0.7966], ["O", "2b", 0, 0.59, 0.5], ["O", "4c", 0.1105, 0.7604, 0.8365], ["O", "4c", 0.1234, 0.5945, 0.282], ["O", "4c", 0.1569, 0.4166, 0.0304], ["O", "4c", 0.2216, 0.7649, 0.6051]]}}, "values": {"formation_energy_eV_per_atom": -2.668, "energy_above_hull_meV_per_atom": 0, "cohesive_energy_eV_per_atom": 6.19, "band_gap_eV": 5.36, "gap_is_direct": true, "least_direct_gap_eV": 5.36, "density_g_per_cm3": 3.51, "volume_Å3_per_atom": 14.22, "magnetic_order": "none", "dimensions_of_bonding": 3, "is_polar": true, "nearest_neighbours_Å": {"B–O": 1.36, "Si–O": 1.61, "Cs–O": 3.08}, "neighbours": {"Cs1": "10 O at 3.08 to 3.60 Å [2 more O at 3.83 Å]", "Cs2": "9 O at 3.11 to 3.26 Å", "Si": "4 O (2 at 1.61 and 2 at 1.64 Å) [SiO₄ tetrahedron, angles 107 to 117°]", "B1": "4 O at 1.44 to 1.52 Å", "B2": "3 O (2 at 1.36 and 1 at 1.38 Å)", "O1": "2 B at 1.44 Å (111° apart) and 3 Cs (1 at 3.18 and 2 at 3.50 Å)", "O2 and O5": "2 B at 1.36 to 1.52 Å (117° apart) and 2 Cs at 3.08 to 3.36 Å", "O3 and O4": "1 B at 1.38 to 1.45 Å, 1 Si at 1.61 to 1.64 Å (B–O–Si 130 to 133°) and 2 Cs at 3.11 to 3.60 Å"}, "shortest_distances_of_other_pairs_Å": {"Cs–B": 3.48}, "lowest_mixture_of_other_formulas": [{"formula": "Cs2B4O7", "space_group": "P-1", "share_of_atoms": 0.406, "formation_energy_eV_per_atom": -2.551, "structure_is_by_analogy": true}, {"formula": "CsSi2BO6", "space_group": "I4_1/acd", "share_of_atoms": 0.312, "formation_energy_eV_per_atom": -2.857, "structure_is_from": "the Materials Project"}, {"formula": "CsB3O5", "space_group": "P2_12_12_1", "share_of_atoms": 0.281, "formation_energy_eV_per_atom": -2.592, "structure_is_from": "the Materials Project"}], "energy_above_that_mixture_meV_per_atom": -10}, "notes_on_the_results": {"notes": ["Through its 4 O, Si shares corners with 4 B. Through its 4 O, B1 shares corners with 1 Si and 3 B (B–O–B 111 to 117°). Through its 3 O, B2 shares corners with 1 Si and 2 B (B–O–B 117°). That count leaves out Cs.", "No moments survive from a start with parallel spins.", "The band gap is direct, at Γ."]}, "run_times": {"relaxation_and_ground_state": ["The learned potential PET-MAD, first guess at the structure, which DFT may not use (16 atoms): 20 s on 4 vCPUs (AMD EPYC).", "r²SCAN single point, 2 runs (16 atoms): 14 s (48 k-points, spin-polarised) and 15 s (180 k-points) on 4 vCPUs (AMD EPYC 9R45).", "r²SCAN relaxation (16 atoms, 48 k-points, 5 steps): 11 s on 16 vCPUs (AMD EPYC).", "r²SCAN single point with band energies, 2 runs (16 atoms, 48 k-points): 12 s (bands at 5 k-points) and 42 s (bands at 68 k-points) on 4 vCPUs (Intel Xeon).", "Together these used 9.8 vCPU-minutes."]}}